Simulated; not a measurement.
{"material": "amorphous SiO₂/largely crystalline HfO₂ with an oxide layer of 75% Na and 25% Tb", "family": "dipole layers between amorphous silica and largely crystalline hafnia", "design": {"dopant": "Na", "codopant": "Tb", "share": 25}, "added_cations_1e14_per_cm2": {"Na": 5.44, "Tb": 1.81}, "method": "Learned potentials made this structure. NEP89 quenched the two films, and PET-MAD relaxed them, and then, with every mass set to 25 u, melted the middle of the stack at 5000 K, held it at 3200 K for 4.5 ps, cooled it to 1400 K in 9 ps and then to 100 K, and relaxed it. r²SCAN in our DFT code at 500 eV (PAW, Γ point, dipole correction) then relaxed it for up to 12 steps, towards 0.12 eV/Å. Atoms tagged 0 stayed where the potentials put them, and those tagged 2 moved as one body. The undoped stacks' and crystalline oxides' values were calculated beforehand in our DFT code, with the same PAW files. A threshold shift is the vacuum step of a blank, which is the same stack with a layer of HfO₂, less this stack's. The learned potential is poor for open 4f shells, so it melted Y in place of Tb, and only the DFT relaxation tells the two apart. There Tb is trivalent, with its 4f electrons held in the core, so their levels are left out of the gap.", "check_against_measurements": "This method missed its check: for six elements, differences between mean shifts were 0.32 V off, where 0.25 was allowed and predicting no change gives 0.44. That supports a large change's direction, and not its size. The other quantities are unchecked. No measured shift was compared for Na. No measured shift was compared for Tb.", "limits": "There is no silicon channel, gate metal or fixed charge, and the layer was put at the interface by hand. The potentials have no explicit long-range electrostatics. PET-MAD's energies favour large dipoles more than r²SCAN's do, so it probably exaggerates differences between layers. The slab's free faces can set its gap. The melt's height is fixed by an assumed volume for each oxide, which the added thickness mostly repeats.", "note": "This is one small glass. Its step scatters from glass to glass by 0.6 to 1.2 V, depending on the layer, so only the mean of many is a prediction. A state's shares are as our DFT code divides it among the atoms, and another division would give other shares.", "caution": "Some of these results are doubtful; see the notes after them.", "zero_of_the_shifts": "The blank only adds HfO₂ to HfO₂, which should shift nothing, yet its vacuum step lies 0.26 ± 0.05 V from that of the stack with no layer, for an unknown cause. So the zero of these shifts is unsure by about that much, and those from the blank were mostly more negative than the measured ones.", "threshold_shift_of_all_cells_V": {"mean": -1.317, "standard_error": 0.083, "cells": 126, "mean_from_the_stack_with_no_layer": -1.059}, "r2SCAN": {"vacuum_step_hafnia_less_silica_eV": -1.368, "slab_gap_eV": 4.007, "highest_filled_state_shares": {"O": 0.96, "Si": 0.02, "Hf": 0.01, "Na": 0.0, "Tb": 0.01}, "lowest_empty_state_shares": {"O": 0.48, "Si": 0.01, "Hf": 0.45, "Na": 0.02, "Tb": 0.05}, "threshold_shift_V": -1.018, "largest_force_left_eV_per_angstrom": 0.192, "dopants": {"Na": {"effective_coordination_number": 4.09, "oxygen_bond_angstrom": 2.377, "share_of_its_oxygens_on_Si": 0.59, "share_of_its_oxygens_on_Hf": 0.73}, "Tb": {"effective_coordination_number": 4.3, "oxygen_bond_angstrom": 2.258, "share_of_its_oxygens_on_Si": 0.56, "share_of_its_oxygens_on_Hf": 0.56}}, "Si_O_Si_bridges": 40, "oxygens_on_one_Si": 16, "O_O_bonds": 0}, "structure_from_the_learned_potentials": {"cell_angstrom": [10.5, 10.5, 29.0], "elements": "O Si Si Si O O O Si O O O Si Si O Si O Si Si Si O Si O O Si O O O Si Si O O O O O Si O O Si O O Si O O O O Si O O Si O O O O Si O Si O O O Si Si O O Si O O O O O O O O Hf O O Hf O O O O Hf O O Hf Hf O Hf O O O Hf O Hf O O O O O Hf O Hf O O O Hf O O Hf O O Hf Hf O O Hf O O O O Hf Hf O O O O Hf O Hf O O Hf O O O Hf O O O Hf O Hf O O Hf O O O Na O Na O Na Tb Na Na Tb O Na", "tags": "11100011111001000110111001011001110001011000001100101011000001110010000121212211121221122211111221212111221211112122221122111122221211222222112111111111111111", "positions_angstrom": [[2.321, 5.659, 11.425], [3.428, 4.531, 11.539], [6.532, 7.187, 9.429], [1.159, 3.825, 6.242], [6.919, 7.622, 6.258], [6.469, 1.469, 6.479], [9.698, 4.45, 10.199], [8.073, 4.417, 10.586], [1.481, 6.709, 15.014], [7.868, 1.052, 11.611], [5.63, 8.317, 10.247], [8.874, 3.632, 6.568], [10.361, 4.846, 8.743], [2.361, 0.397, 13.334], [3.841, 4.795, 6.046], [1.033, 4.197, 7.829], [7.846, 0.888, 7.157], [7.21, 1.372, 10.129], [4.798, 9.78, 10.161], [4.77, 3.497, 5.647], [8.388, 5.09, 13.587], [9.953, 0.827, 10.381], [3.646, 8.697, 19.13], [8.081, 8.376, 7.142], [1.217, 0.791, 8.479], [8.078, 4.214, 12.21], [1.856, 8.238, 7.66], [1.452, 6.523, 16.56], [0.568, 10.44, 9.672], [8.982, 2.022, 6.861], [10.392, 9.069, 9.112], [2.775, 3.355, 12.458], [6.944, 5.918, 13.716], [9.492, 6.202, 13.288], [2.26, 1.358, 7.376], [3.602, 4.779, 7.645], [3.718, 9.927, 8.869], [9.479, 0.625, 11.944], [2.317, 4.683, 5.454], [7.36, 3.029, 10.06], [2.488, 9.794, 12.131], [7.567, 8.204, 8.701], [1.594, 2.268, 6.227], [10.159, 4.002, 5.616], [4.715, 6.122, 5.724], [6.066, 3.047, 6.53], [4.83, 5.086, 12.209], [5.733, 0.636, 10.181], [0.318, 7.854, 8.135], [0.245, 6.421, 8.909], [1.645, 10.12, 10.806], [8.157, 9.908, 6.6], [10.397, 1.667, 12.816], [4.162, 3.597, 8.588], [9.47, 9.677, 12.592], [5.48, 5.168, 13.675], [7.372, 3.883, 6.006], [3.384, 2.216, 8.188], [7.768, 0.681, 8.742], [3.17, 9.232, 7.493], [5.41, 7.195, 6.734], [3.973, 3.924, 10.126], [7.282, 5.885, 10.187], [2.898, 8.891, 17.686], [5.585, 6.609, 8.249], [2.811, 0.039, 6.6], [4.031, 9.805, 11.587], [9.612, 7.793, 7.014], [8.996, 4.578, 7.89], [4.389, 8.449, 6.802], [5.712, 3.369, 8.102], [4.575, 6.138, 14.606], [4.136, 0.091, 23.118], [2.778, 5.699, 17.106], [5.608, 0.092, 21.733], [5.755, 3.797, 18.882], [2.843, 8.848, 23.49], [8.128, 7.09, 21.538], [7.63, 4.394, 19.14], [6.413, 8.591, 19.974], [1.692, 2.27, 13.656], [8.132, 3.591, 21.54], [0.098, 1.085, 17.084], [4.136, 3.591, 23.12], [6.72, 5.344, 22.024], [6.213, 1.933, 19.924], [9.535, 2.571, 16.061], [5.603, 7.092, 21.73], [0.037, 1.841, 23.541], [0.036, 8.842, 23.543], [7.189, 0.263, 16.108], [7.585, 8.803, 16.156], [4.902, 7.294, 19.761], [9.547, 1.812, 19.688], [0.458, 5.336, 19.93], [2.883, 0.092, 21.532], [5.284, 8.84, 23.546], [4.883, 5.308, 19.782], [9.388, 3.591, 23.121], [8.597, 1.061, 15.01], [1.47, 5.346, 22.019], [1.77, 1.594, 19.789], [1.551, 7.96, 17.514], [6.401, 10.317, 18.026], [1.473, 1.843, 22.017], [0.352, 7.095, 21.728], [5.464, 4.532, 16.965], [6.723, 1.841, 22.026], [2.484, 10.443, 17.795], [3.844, 8.365, 16.49], [7.78, 0.97, 19.067], [7.445, 8.475, 18.142], [5.608, 3.592, 21.734], [4.419, 2.401, 17.992], [1.472, 8.844, 22.016], [0.357, 0.093, 21.727], [0.035, 5.343, 23.543], [5.281, 5.343, 23.546], [5.815, 7.122, 17.944], [9.517, 3.857, 19.631], [9.386, 7.092, 23.12], [8.134, 0.085, 21.54], [9.878, 3.663, 17.741], [2.067, 8.437, 12.816], [5.568, 0.944, 15.281], [0.438, 0.355, 18.879], [2.881, 3.594, 21.536], [9.391, 0.089, 23.12], [8.094, 5.344, 23.494], [8.097, 1.844, 23.495], [0.131, 7.144, 19.108], [2.841, 5.348, 23.49], [5.59, 3.681, 14.307], [7.675, 1.949, 17.326], [6.722, 8.842, 22.024], [2.876, 7.101, 21.534], [0.356, 3.594, 21.728], [2.844, 1.845, 23.489], [4.133, 7.094, 23.119], [5.285, 1.841, 23.546], [4.545, 6.352, 16.517], [0.869, 8.94, 19.812], [8.094, 8.841, 23.496], [4.812, 2.693, 15.901], [0.626, 3.13, 15.087], [8.532, 4.115, 14.877], [3.069, 2.35, 15.28], [3.786, 10.045, 14.858], [0.107, 6.113, 17.294], [1.83, 3.058, 17.231], [8.748, 7.124, 18.753], [10.402, 10.08, 14.574], [1.123, 6.6, 12.915], [7.293, 2.32, 13.433], [8.475, 5.437, 16.954], [3.825, 0.775, 19.429], [8.956, 9.88, 18.642], [8.038, 8.061, 13.028]]}, "structure_after_r2SCAN": {"cell_angstrom": [10.5, 10.5, 29.0], "elements": "O Si Si Si O O O Si O O O Si Si O Si O Si Si Si O Si O O Si O O O Si Si O O O O O Si O O Si O O Si O O O O Si O O Si O O O O Si O Si O O O Si Si O O Si O O O O O O O O Hf O O Hf O O O O Hf O O Hf Hf O Hf O O O Hf O Hf O O O O O Hf O Hf O O O Hf O O Hf O O Hf Hf O O Hf O O O O Hf Hf O O O O Hf O Hf O O Hf O O O Hf O O O Hf O Hf O O Hf O O O Na O Na O Na Tb Na Na Tb O Na", "tags": "11100011111001000110111001011001110001011000001100101011000001110010000121212211121221122211111221212111221211112122221122111122221211222222112111111111111111", "positions_angstrom": [[2.251, 6.234, 11.22], [3.193, 4.948, 11.352], [6.533, 7.185, 9.422], [1.159, 3.825, 6.242], [6.919, 7.622, 6.258], [6.469, 1.469, 6.479], [9.7, 4.428, 10.19], [8.07, 4.423, 10.554], [1.171, 6.924, 14.728], [7.839, 0.935, 11.579], [5.644, 8.328, 10.236], [8.874, 3.632, 6.568], [10.361, 4.846, 8.743], [2.548, 0.983, 12.912], [3.841, 4.795, 6.046], [1.033, 4.197, 7.829], [7.846, 0.888, 7.157], [7.202, 1.348, 10.115], [4.81, 9.78, 10.13], [4.77, 3.497, 5.647], [8.245, 5.324, 13.443], [9.975, 0.811, 10.384], [3.065, 8.904, 18.88], [8.081, 8.376, 7.142], [1.217, 0.791, 8.479], [8.028, 4.281, 12.175], [1.856, 8.238, 7.66], [1.032, 6.845, 16.28], [0.578, 10.428, 9.66], [8.982, 2.022, 6.861], [10.392, 9.069, 9.112], [2.321, 3.913, 12.259], [6.794, 6.154, 13.442], [9.34, 6.427, 13.087], [2.26, 1.358, 7.376], [3.602, 4.779, 7.645], [3.718, 9.927, 8.869], [9.452, 0.558, 11.922], [2.317, 4.683, 5.454], [7.359, 3.002, 10.092], [2.552, 10.084, 12.096], [7.567, 8.204, 8.701], [1.594, 2.268, 6.227], [10.159, 4.002, 5.616], [4.715, 6.122, 5.724], [6.066, 3.047, 6.53], [4.644, 5.362, 12.014], [5.712, 0.658, 10.132], [0.318, 7.854, 8.135], [0.245, 6.421, 8.909], [1.645, 9.973, 10.765], [8.157, 9.908, 6.6], [10.286, 1.623, 12.806], [4.162, 3.597, 8.588], [9.559, 9.581, 12.542], [5.303, 5.467, 13.47], [7.372, 3.883, 6.006], [3.384, 2.216, 8.188], [7.768, 0.681, 8.742], [3.17, 9.232, 7.493], [5.41, 7.195, 6.734], [3.779, 4.07, 10.07], [7.289, 5.874, 10.137], [2.402, 9.218, 17.428], [5.585, 6.609, 8.249], [2.811, 0.039, 6.6], [4.07, 9.829, 11.559], [9.612, 7.793, 7.014], [8.996, 4.578, 7.89], [4.389, 8.449, 6.802], [5.712, 3.369, 8.102], [4.425, 6.508, 14.352], [3.411, 0.442, 22.879], [2.359, 6.07, 16.913], [4.883, 0.443, 21.494], [5.404, 4.098, 18.598], [2.118, 9.199, 23.251], [7.403, 7.441, 21.299], [7.315, 4.548, 18.679], [5.848, 8.936, 19.716], [1.483, 2.614, 13.432], [7.407, 3.942, 21.301], [-0.505, 1.115, 16.806], [3.411, 3.942, 22.881], [5.995, 5.695, 21.785], [5.652, 2.258, 19.683], [9.173, 2.811, 15.844], [4.878, 7.443, 21.492], [-0.688, 2.192, 23.302], [-0.688, 9.193, 23.304], [6.79, 0.589, 15.884], [7.242, 9.118, 15.933], [4.433, 7.614, 19.462], [8.981, 2.068, 19.476], [-0.009, 5.671, 19.674], [2.158, 0.443, 21.293], [4.559, 9.191, 23.307], [4.839, 5.657, 19.658], [8.663, 3.942, 22.882], [8.152, 1.389, 14.726], [0.745, 5.696, 21.78], [1.148, 1.964, 19.536], [1.032, 8.33, 17.166], [5.939, 10.589, 17.763], [0.748, 2.194, 21.778], [-0.373, 7.445, 21.489], [5.024, 4.885, 16.737], [5.998, 2.192, 21.787], [2.011, 10.772, 17.58], [3.389, 8.686, 16.266], [7.216, 1.214, 18.918], [6.986, 8.764, 17.894], [4.883, 3.943, 21.494], [3.963, 2.765, 17.747], [0.747, 9.195, 21.777], [-0.368, 0.444, 21.488], [-0.69, 5.694, 23.304], [4.556, 5.694, 23.307], [5.362, 7.441, 17.657], [9.128, 4.088, 19.338], [8.661, 7.443, 22.881], [7.409, 0.436, 21.301], [9.711, 3.821, 17.541], [2.135, 8.961, 13.15], [5.152, 1.224, 15.065], [-0.13, 0.63, 18.654], [2.156, 3.945, 21.297], [8.666, 0.44, 22.88], [7.369, 5.695, 23.255], [7.372, 2.195, 23.256], [-0.339, 7.442, 18.806], [2.116, 5.698, 23.251], [5.388, 3.991, 14.132], [7.227, 2.212, 17.125], [5.996, 9.193, 21.784], [2.151, 7.452, 21.295], [-0.37, 3.945, 21.489], [2.119, 2.195, 23.25], [3.408, 7.444, 22.88], [4.56, 2.192, 23.307], [4.119, 6.7, 16.227], [0.326, 9.249, 19.555], [7.369, 9.192, 23.257], [4.502, 3.024, 15.684], [0.291, 3.229, 14.91], [8.303, 4.461, 14.811], [2.774, 2.904, 15.022], [3.566, 10.154, 14.599], [-0.311, 6.39, 17.001], [1.521, 3.683, 16.957], [8.281, 7.382, 18.476], [10.003, 10.37, 14.716], [0.878, 7.269, 12.613], [6.892, 2.475, 13.114], [8.047, 5.734, 16.722], [3.213, 1.201, 19.218], [8.421, 10.131, 18.553], [7.824, 8.249, 13.038]]}, "notes_on_the_results": {"known_limit": "Where our DFT code holds a lanthanide's 4f shell in the core, it uses pslibrary's PAW files with an added f projector. That projector was set by agreement with VASP, so a repeat in VASP isn't wholly independent. "}, "run_times": ["melt and quench of 2 cells with the learned potential PET-MAD, 64 runs (158 atoms): 2,491 to 6,196 s each on 4 vCPUs (AMD EPYC, Intel Xeon).", "r²SCAN relaxation in our DFT code, 127 runs (158 atoms): 100 to 1,220 s each on 16 vCPUs (AMD EPYC, Intel Xeon).", "HSE06 single point in our DFT code, 4 runs (158 atoms): 748 to 918 s each on 16 vCPUs (Intel Xeon)."]}